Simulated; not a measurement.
{"formula": "KH2SeI", "space_group": "Pmma", "property": "electric field gradients and quadrupole couplings", "method": {"name": "r²SCAN+rVV10", "program": "dft", "known_error": "In our tests on 74 crystals, 83 quadrupole couplings of various elements lay typically 10% from the measured ones, and within 25% four times in five, though small ones can be far off."}, "notes": ["The gradients are for atoms at rest. Vzz is the tensor's principal value of largest size. A coupling is the size of eQVzz/h, for the isotope's tabulated quadrupole moment Q (Stone, IAEA, INDC(NDS)-0833, 2021).", "Spin–orbit coupling is left out, which can move the gradients at and beside I. In our tests it moved some heavy elements' by next to nothing, and Bi's in Bi₂Se₃ by over half.", "Our tests had no ²H.", "The remaining notes are on the crystal's structure and ground state.", "The gap in r²SCAN+rVV10 is typically 20 to 30% too narrow, by our tests.", "With spin–orbit coupling a gap in r²SCAN+rVV10 is usually too narrow, so it needn't be nearer the real one than the gap without."], "values": {"sites": {"K": {"Vzz_1e21_V_per_m2": 1.22, "asymmetry": 0.25, "isotope": "39K", "quadrupole_coupling_size_MHz": 1.79, "highest_NQR_line_MHz": 0.902}, "H": {"Vzz_1e21_V_per_m2": 1.55, "asymmetry": 0.15, "isotope": "2H", "quadrupole_coupling_size_MHz": 0.107, "highest_NQR_line_MHz": 0.084}, "Se": {"Vzz_1e21_V_per_m2": -46.2, "asymmetry": 0.55}, "I": {"Vzz_1e21_V_per_m2": -1.9, "asymmetry": 0.64, "Vzz_axis": "along a", "isotope": "127I", "quadrupole_coupling_size_MHz": 31.6, "highest_NQR_line_MHz": 8.88}}}, "structure": {"cell": {"a": 9.48, "b": 4.925, "c": 6.567}, "sites": [["K", "2a", 0, 0, 0], ["H", "4k", 0.25, 0.2138, 0.468], ["Se", "2e", 0.25, 0, 0.626], ["I", "2f", 0.25, 0.5, 0.1005]], "relaxed_in": "r²SCAN+rVV10", "starting_structure": "a calculated one, made by putting other elements into a structure from the Materials Project or the Crystallography Open Database and relaxing it with the learned potential PET-OMat"}, "ground_state": {"method": "r²SCAN+rVV10", "program": "dft", "energy_above_hull_meV_per_atom": 42, "magnetic_order": "none"}, "notes_on_the_results": {"notes": ["By Löwdin's projections, I's p orbital along the axis of Vzz holds 1.92 electrons, and the two across it 1.90 each on average. These counts move charge from anions to cations, so they compare only between sites with like neighbours, and to about 0.03 electron. In our tests an imbalance of under 0.2 electron followed the gradient poorly."]}, "run_times": {"this_property": ["r²SCAN+rVV10 single point with electric field gradients (10 atoms, 120 k-points): 24 s on 4 vCPUs (Intel Xeon).", "r²SCAN+rVV10 single point (10 atoms, 120 k-points): 23 s on 4 vCPUs (Intel Xeon).", "Together these used 3.1 vCPU-minutes."]}}